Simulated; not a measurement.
{"formula": "NaSbS2", "space_group": "C2/c", "property": "phonon spectrum", "method": {"name": "harmonic phonons by finite displacements in r²SCAN", "program": "The DFT code for the forces and phonopy 4.13 for the dynamical matrices, with our own scripts for the force constants, their interpolation and the sums", "known_error": "In our tests of r²SCAN on insulators without moments, the highest optical frequency at Γ, without any longitudinal shift, was typically 1.3% from the measured one (91 crystals) and the entropy at 298 K 1.2% (62), with nine in ten within about 6 and 4%, but one soft polar mode was 30% too low. Those tests had phonopy's usual interpolation, and not this one, which hasn't been tested against measurement. It's least sure for the softest sound waves, which it can make too stiff or too soft, and so for the displacements, above all in layers, chains or molecules."}, "notes": ["The force constants are from frozen waves at 6 distinct wavevectors, on a superlattice that is at least 11 Å across.", "The LO–TO splitting is from Born charges and ε∞ found by perturbation theory with r²SCAN.", "The optical frequencies at Γ are without the shift of the longitudinal modes.", "The sums over the modes are given whether or not the crystal survives to each temperature, and leave out anharmonicity and thermal expansion.", "An instability between the calculated wavevectors could be missed, as could a weak one to a uniform strain.", "The Debye temperature is that of a Debye spectrum with the same mean frequency, and can lie far from the usual one, which rests on the sound waves.", "Wavevectors q are in the reciprocal axes of the conventional cell. After ≡ comes the shortest equivalent one.", "The values leave out spin–orbit coupling.", "The remaining notes are on the crystal's structure and ground state.", "The gap in r²SCAN is typically 20 to 30% too narrow, by our tests."], "values": {"has_imaginary_modes": false, "highest_frequency_cm-1": 343, "optical_frequencies_at_gamma_cm-1": [57, 78, 80, 95, 111, 121, 124, 128, 144, 147, 165, 166, 186, 192, 207, 211, 224, 281, 284, 310, 317], "highest_longitudinal_frequency_at_gamma_cm-1": 342, "frequencies_at_zone_boundary_cm-1": {"q = (1/2, 1/2, 0)": [40, 46, 58, 72, 80, 93, 93, 115, 129, 131, 139, 141, 153, 166, 170, 181, 198, 202, 224, 229, 290, 296, 328, 336], "q = (0, 0, 1/2)": [41, 41, 54, 54, 85, 85, 92, 92, 126, 126, 150, 150, 163, 163, 178, 178, 198, 198, 243, 243, 286, 286, 313, 313], "q = (1, 0, 0) ≡ (0, 1, 0)": [41, 54, 56, 75, 99, 105, 107, 114, 126, 133, 138, 151, 156, 165, 174, 174, 187, 201, 226, 228, 305, 312, 335, 342], "q = (1/2, 1/2, 1/2)": [42, 55, 61, 69, 80, 97, 113, 114, 128, 133, 138, 140, 153, 157, 178, 181, 192, 214, 228, 230, 294, 300, 327, 340], "q = (1, 0, 1/2)": [54, 54, 76, 76, 98, 98, 118, 118, 128, 128, 145, 145, 160, 160, 172, 172, 204, 204, 229, 229, 316, 316, 336, 336]}, "dispersion_cm-1": {"(ζ, 0, 0)": {"ζ = 0": [0, 0, 0, 57, 80, 84, 95, 111, 121, 124, 128, 147, 149, 166, 181, 186, 192, 207, 211, 224, 284, 310, 317, 318], "ζ = 1/4*": [25, 26, 42, 56, 79, 89, 97, 111, 119, 127, 138, 145, 149, 160, 179, 187, 194, 201, 218, 223, 287, 308, 320, 321], "ζ = 1/2*": [41, 50, 56, 63, 85, 97, 102, 112, 123, 139, 142, 144, 154, 155, 168, 188, 192, 200, 223, 226, 296, 307, 326, 329], "ζ = 3/4*": [44, 55, 60, 68, 93, 105, 110, 111, 121, 135, 147, 150, 158, 160, 163, 183, 188, 202, 223, 227, 306, 307, 332, 338], "ζ = 1": [41, 54, 56, 75, 99, 105, 107, 114, 126, 133, 138, 151, 156, 165, 174, 174, 187, 201, 226, 228, 305, 312, 335, 342]}, "(0, ζ, 0)": {"ζ = 0": [0, 0, 0, 57, 78, 80, 95, 111, 121, 128, 132, 144, 147, 165, 166, 186, 197, 207, 220, 224, 281, 284, 310, 342], "ζ = 1/4*": [16, 21, 32, 57, 79, 86, 96, 111, 123, 131, 133, 147, 148, 164, 166, 184, 195, 207, 219, 226, 284, 288, 313, 342], "ζ = 1/2*": [31, 40, 57, 57, 82, 97, 100, 115, 127, 130, 140, 144, 156, 162, 167, 180, 192, 205, 220, 229, 292, 298, 321, 342], "ζ = 3/4*": [39, 52, 56, 71, 90, 103, 106, 117, 127, 134, 138, 151, 155, 163, 171, 176, 189, 203, 223, 229, 301, 308, 330, 343], "ζ = 1": [41, 54, 56, 75, 99, 105, 107, 114, 126, 133, 138, 151, 156, 165, 174, 174, 187, 201, 226, 228, 305, 312, 335, 342]}, "(0, 0, ζ)": {"ζ = 0": [0, 0, 0, 57, 80, 94, 95, 111, 121, 124, 139, 147, 163, 166, 186, 192, 207, 211, 224, 273, 284, 285, 310, 317], "ζ = 1/8*": [12, 18, 34, 57, 80, 93, 96, 109, 121, 128, 136, 146, 163, 166, 184, 186, 202, 218, 221, 272, 284, 286, 310, 317], "ζ = 1/4*": [23, 33, 53, 57, 84, 92, 94, 103, 122, 131, 134, 147, 163, 165, 173, 188, 200, 207, 230, 266, 285, 286, 310, 317], "ζ = 3/8*": [33, 43, 52, 56, 85, 89, 91, 97, 124, 128, 141, 151, 162, 164, 170, 187, 198, 199, 236, 255, 286, 286, 311, 315], "ζ = 1/2": [41, 41, 54, 54, 85, 85, 92, 92, 126, 126, 150, 150, 163, 163, 178, 178, 198, 198, 243, 243, 286, 286, 313, 313]}}, "density_of_states": {"bin_width_cm-1": 20, "percent_of_modes": [0, 2, 9, 5, 8, 8, 10, 11, 9, 8, 4, 8, 0, 0, 5, 5, 6, 1]}, "mean_frequency_cm-1": 164, "mean_frequency_by_element_cm-1": {"Na": 139, "Sb": 111, "S": 203}, "debye_temperature_of_the_mean_frequency_K": 315, "widest_gap_cm-1": 8, "branch_groups": [{"branches": 20, "range_cm-1": [0, 273], "kinetic_energy_percent": {"S": 44, "Na": 30, "Sb": 26}}, {"branches": 4, "range_cm-1": [281, 343], "kinetic_energy_percent": {"S": 81, "Sb": 18}}], "zero_point_energy_meV_per_atom": 30.5, "vibrational_free_energy_meV_per_atom": {"50 K": 30, "100 K": 25, "200 K": 4, "298 K": -27, "600 K": -167, "1000 K": -412}, "vibrational_entropy_J_per_K_mol_atoms": {"50 K": 4.6, "100 K": 13.0, "200 K": 26.3, "298 K": 35.4, "600 K": 52.2, "1000 K": 64.8}, "isochoric_heat_capacity_J_per_K_mol_atoms": {"50 K": 8.1, "100 K": 16.1, "200 K": 21.8, "298 K": 23.4, "600 K": 24.5, "1000 K": 24.8}, "isochoric_specific_heat_at_298_K_J_per_g_K": 0.448, "mean_on_site_force_constant_N_per_m": {"Na": 28, "Sb": 141, "S": 91}, "rms_displacement_along_one_axis_at_298_K_Å": {"Na": 0.153, "Sb": 0.123, "S": 0.125}, "rms_displacement_along_one_axis_at_0_K_Å": {"Na": 0.076, "Sb": 0.044, "S": 0.058}, "rms_displacement_by_axis_at_298_K_Å": {"Na": {"a": 0.154, "b": 0.161, "c": 0.152}, "Sb": {"a": 0.12, "b": 0.12, "c": 0.119}, "S": {"a": 0.122, "b": 0.14, "c": 0.112}}}, "structure": {"cell": {"a": 8.285, "b": 8.328, "c": 6.863, "beta": 124.58}, "sites": [["Na", "4e", 0, 0.1343, 0.25], ["Sb", "4e", 0, 0.6015, 0.25], ["S", "8f", 0.2213, 0.4114, 0.2407]], "relaxed_in": "r²SCAN", "starting_structure": "a measured one from the Crystallography Open Database"}, "ground_state": {"method": "r²SCAN", "program": "dft", "energy_above_hull_meV_per_atom": 0, "magnetic_order": "none"}, "notes_on_the_results": {"notes": ["For the interpolation, each force constant, apart from the dipoles' part, which is summed by Ewald's method, is shared among its pair's periodic images, with weights that fall as the seventh power of their distance, and the shares are then adjusted to meet Born and Huang's conditions of rotational invariance and zero stress. That leaves the modes at the superlattice's own wavevectors as they were calculated.", "The zone's boundary is listed only where a wave doubles the cell. The softest mode there has 77% of its kinetic energy on Sb and 21% on S. Sb moves furthest.", "The dispersion's lines are in the reciprocal axes of the conventional cell, and run from Γ up to the wave that doubles the primitive cell. A point with * is interpolated, which is least sure for the lowest branches, and can make a real mode imaginary, or an imaginary one real. At ζ = 0 the longitudinal modes have their shift for that direction.", "The remaining notes are on the crystal's structure and ground state.", "The crystal's relaxation began in space group P-1 with 8 atoms in the primitive cell, and ended within 0.03 Å of the higher symmetry of space group C2/c."]}, "run_times": {"this_property": ["r²SCAN single point, 15 runs (8 atoms, 128 k-points): 12 to 19 s each on 4 vCPUs (AMD EPYC), summing to 4.3 min.", "r²SCAN single point, 44 runs (16 atoms, 64 k-points): 9 to 15 s each on 16 vCPUs (AMD EPYC), summing to 8.4 min.", "r²SCAN DFPT permittivity and Born charges with their ground state (8 atoms, 150 k-points, 448-point k-mesh for the density and further k-points of its own for the field's response): 2.5 min on 16 vCPUs (AMD EPYC).", "phonopy, phonon spectrum and thermal properties from given force constants (8 atoms): 3 s on 4 vCPUs (AMD EPYC).", "phonopy, phonon spectrum and thermal properties from given force constants (8 atoms): 12 s on 1 vCPU (Intel Xeon).", "phonopy, phonon density of states from given force constants (8 atoms): 4 s on 1 vCPU (Intel Xeon).", "phonopy, phonon dispersion from given force constants (8 atoms): 1 s on 1 vCPU (Intel Xeon).", "Together these used 3.2 vCPU-hours."]}}